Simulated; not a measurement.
{"formula": "KCuZrS3", "space_group": "Cmcm", "property": "dielectric response", "method": {"name": "r²SCAN perturbation theory, at 0 K", "program": "dft"}, "notes": ["In our tests on crystals that have gaps under 1.5 eV and no Pb or Bi, the electronic permittivity was up to 40% off.", "Our six compounds of Cu had electronic permittivities 15 to 38% too high.", "The indices and the reflectance, at normal incidence, hold well below the gap and above the vibrations, and the polarisability is by Clausius and Mossotti's relation. A single permittivity is a mean over directions, and the single index and the reflectance follow from the mean electronic permittivity. The principal indices are listed lowest first, and the birefringence is their spread.", "Tensors have x along a and y in the plane of a and b, and a Born tensor is that of the atom at its site's listed position, with a row for each direction of the field. An element's sites are numbered in the structure's order.", "The listed frequencies are harmonic, at Γ and transverse, with each degenerate set given once. Stability away from Γ wasn't calculated.", "The remaining notes are on the crystal's structure and ground state.", "r²SCAN puts Cu's and Ag's filled d levels too high, so such a compound's gap is typically 0.6 to 1.1 eV too narrow, and can close."], "caution": "Some of these results are doubtful; see the notes after them.", "values": {"static_permittivity": 35.6, "electronic_permittivity": 7.1, "ionic_permittivity": 28.5, "refractive_index": 2.66, "principal_refractive_indices": [2.064, 2.91, 2.926], "birefringence": 0.862, "reflectance_below_the_gap": 0.206, "electronic_polarisability_Å3_per_formula_unit": 20.8, "static_permittivity_tensor": [[43.4, 0, 0], [0, 7.45, 0], [0, 0, 56.0]], "electronic_permittivity_tensor": [[8.47, 0, 0], [0, 4.26, 0], [0, 0, 8.56]], "born_charges_e": [{"site": "K", "mean": 1.36, "tensor": [[1.04, 0, 0], [0, 1.86, 0], [0, 0, 1.17]]}, {"site": "Cu", "mean": -0.14, "tensor": [[-0.05, 0, 0], [0, 0.17, 0], [0, 0, -0.56]]}, {"site": "Zr", "mean": 5.81, "tensor": [[7.68, 0, 0], [0, 2.0, 0.26], [0, -0.22, 7.76]]}, {"site": "S1", "mean": -2.3, "tensor": [[-1.25, 0, 0], [0, -0.91, 0], [0, 0, -4.74]]}, {"site": "S2", "mean": -2.36, "tensor": [[-3.71, 0, 0], [0, -1.56, 0.16], [0, 0.27, -1.82]]}], "infrared_active_frequencies_cm-1": [63, 76, 87, 101, 105, 118, 137, 149, 180, 207, 262, 266, 281, 285, 307, 311], "permittivity_that_each_adds": [3.57, 3.36, 9.6, 0.42, 0.03, 0.07, 0.71, 7.85, 0.0, 2.53, 0.02, 0.0, 0.0, 0.08, 0.19, 0.08], "other_optical_frequencies_cm-1": [69, 78, 79, 97, 102, 120, 128, 146, 226, 227, 249, 253, 262, 284, 302, 324, 338], "highest_polar_longitudinal_frequency_cm-1": 336}, "structure": {"cell": {"a": 3.753, "b": 14.108, "c": 9.807}, "sites": [["K", "4c", 0, 0.2557, 0.25], ["Cu", "4c", 0, 0.5342, 0.25], ["Zr", "4a", 0, 0, 0], ["S", "4c", 0, 0.9368, 0.25], ["S", "8f", 0, 0.379, 0.5544]], "relaxed_in": "r²SCAN", "starting_structure": "a calculated one from the Materials Project"}, "ground_state": {"method": "r²SCAN", "program": "dft", "energy_above_hull_meV_per_atom": 0, "magnetic_order": "none"}, "notes_on_the_results": {"notes": ["The k-mesh may be coarse for the vibrations. It wasn't refined further, since a small error in their forces would change the static permittivity by under 4%.", "The least direct gap is only 0.85 eV in r²SCAN, whose gaps are usually too narrow, so the electronic permittivity and the figures that grow with it may be too large. In our tests r²SCAN's ε∞ was 7% above measurement in GaAs, but 29% in Cu₂O, whose band edge has d states.", "Of the 28.5 that the ions add to the mean permittivity, 9.60 comes from the vibration at 87 cm⁻¹ (kinetic energy 35% Cu, 28% Zr, 19% K and 18% S), 7.85 from that at 149 cm⁻¹ (71% S and 17% Zr) and 3.57 from that at 63 cm⁻¹ (51% Zr, 37% K and 11% S). The polar vibrations' mean frequency, weighted by what each adds and taken over inverse squares, is 94 cm⁻¹.", "The lowest optical vibration's kinetic energy is 51% Zr, 37% K and 11% S, and the highest one's 98% S.", "The structure's symmetry forbids piezoelectricity."], "on_the_method": {"known_error": "In our tests against measurements, in r²SCAN, electronic permittivities over 5, in transition metals' compounds, were typically 16% too high (12 crystals), and static ones from 20 to 40 were 16% off (20, mostly measured at room temperature)."}}, "run_times": {"this_property": ["r²SCAN DFPT Γ-point phonons, permittivity and Born charges with their ground state (12 atoms, 120 k-points, 675-point k-mesh for the density and further k-points of its own for the field's response): 2.8 min on 16 vCPUs (AMD EPYC)."]}}